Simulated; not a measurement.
{"formula": "Cr5Si3", "space_group": "I4/mcm", "property": "magnetic ground state among collinear orders", "method": {"name": "r²SCAN", "program": "dft", "known_error": "On metals of V to Ni other than oxides and halides in our tests, it told rightly whether a magnet has a net moment or is an antiferromagnet in 82 of 96, made strong magnets' net moments 14% too large on average, and gave moments to 13 of 22 that have no magnetic order."}, "notes": ["The moments are spins alone, and a site's is that within a sphere whose radius is about 0.4 of its atom's shortest bond.", "A label such as Cr2 counts that element's sites, in the structure's order.", "A real form can lie above another if it is made at high pressure or temperature. DFT can also misrank two forms, as r²SCAN puts rutile above anatase, and hcp Co above bcc.", "r²SCAN puts the magnetic metals Cr, Fe and Co too low in energy beside many of their compounds, so one that has been made can seem unstable, most of all where that element is among its competing phases.", "r²SCAN can give a metal moments that are too large, or that the real one lacks, and can choose the wrong order."], "caution": "Some of these results are doubtful; see the notes after them.", "values": {"magnetic_order": "antiferromagnetic", "kind_of_order_is_decided_in_this_method": true, "net_moment_μB_per_formula_unit": 0.0, "site_moments_μB": {"Cr2": [2.34, -2.34, 1.28, -1.28]}, "list_of_orders": [{"order": "the ground state's order (spins opposed in all of the Cr2–Cr2 pairs at 2.54 Å, all at 2.72 Å and all at 3.01 Å)", "energy_meV_per_magnetic_atom": -120}, {"order": "spins opposed in all of the Cr1–Cr1 pairs at 2.32 Å, all of the Cr2–Cr2 pairs at 2.54 Å, all at 2.72 Å and all at 3.01 Å", "energy_meV_per_magnetic_atom": -120}, {"order": "spins opposed in all of the Cr2–Cr2 pairs at 2.54 Å, all at 2.72 Å and none at 3.01 Å", "energy_meV_per_magnetic_atom": -84}, {"order": "parallel spins", "energy_meV_per_magnetic_atom": 0}]}, "structure": {"cell": {"a": 9.171, "c": 4.637}, "sites": [["Cr", "4b", 0, 0.5, 0.25], ["Cr", "16k", 0.078, 0.2262, 0], ["Si", "4a", 0, 0, 0.25], ["Si", "8h", 0.1647, 0.6647, 0]], "relaxed_in": "r²SCAN", "starting_structure": "a measured one from the Crystallography Open Database"}, "ground_state": {"method": "r²SCAN", "program": "dft", "energy_above_hull_meV_per_atom": 26}, "notes_on_the_results": {"notes": ["By their coarse meshes of k-points, the list's energies can be several meV off.", "The crystal lies 26 meV per atom above another structure of this formula, one built by analogy with a form of Mn₅Si₃, in space group P6_3/mcm.", "Spins are opposed in all of the Cr2–Cr2 pairs at 2.54 Å and in all at 2.72 Å.", "This is the lowest state found from 90 collinear starts. The list's distances and energies, per magnetic atom, are from rougher runs with fewer k-points, on one structure close to the final one. With the two compared states relaxed and with the full k-points, this state lies 91 meV per magnetic atom below parallel spins. The list leaves out further states, from −62 up. The atoms that count as magnetic here are 4/5 of the Cr.", "In its magnetic order, a distortion strains the crystal by up to 0.6% and shifts atoms by up to 0.04 Å, which is averaged out in the structure that is given."]}}